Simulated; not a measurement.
{"formula": "V2Fe3Ge2", "space_group": "R3m", "property": "quasiparticle band gap", "method": {"name": "G₀W₀ from r²SCAN with the DFT code's correction for the incomplete basis, without phonons or spin–orbit coupling, but for the values that name the coupling", "program": "The DFT code, with the basis correction from", "known_error": "In our tests on 9 compounds of Fe, Co or Ni, G₀W₀ from r²SCAN with the basis correction and the self-energy's diagonal alone missed 9 measured band gaps by 0.3 eV on average (by 35% in the median) and by 0.4 at worst, and was too wide in 8 and too narrow in 1. Spin–orbit coupling was included in 7 of those tests."}, "notes": ["If the gap lies between d levels of Fe, it is among the least sure in GW, and can change by over 0.5 eV with the functional that GW starts from.", "For the gap with spin–orbit coupling, each band edge is moved as the coupling moves it in r²SCAN.", "Coordinates of k are in the reciprocal axes of the conventional cell.", "The remaining notes are on the crystal's structure and ground state.", "r²SCAN puts the magnetic metals Cr, Fe and Co too low in energy beside many of their compounds, so one that has been made can seem unstable, most of all where that element is among its competing phases."], "values": {"band_gap_eV": 0.38, "gap_type": "indirect", "valence_top_at": "Γ", "conduction_bottom_at": "zone-boundary point k = (0, 0.5, 1)", "least_direct_gap_eV": 0.68, "least_direct_gap_at": "zone-boundary point k = (0, 0.5, 1)", "numerical_error_eV": 0.25, "quasiparticle_weight_at_valence_top": 0.69, "quasiparticle_weight_at_conduction_bottom": 0.69, "gap_between_the_same_states_in_r²SCAN_eV": 0.46, "gap_between_the_same_states_with_bare_exchange_eV": null, "band_gap_with_spin_orbit_eV": 0.36, "least_direct_gap_with_spin_orbit_eV": 0.68}, "structure": {"cell": {"a": 3.95, "c": 19.142}, "sites": [["V", "3a", 0, 0, 0], ["V", "3a", 0, 0, 0.4904], ["Fe", "3a", 0, 0, 0.1226], ["Fe", "3a", 0, 0, 0.6177], ["Fe", "3a", 0, 0, 0.8707], ["Ge", "3a", 0, 0, 0.2522], ["Ge", "3a", 0, 0, 0.7414]], "relaxed_in": "r²SCAN", "starting_structure": "a calculated one from the Open Quantum Materials Database"}, "ground_state": {"method": "r²SCAN", "program": "dft", "energy_above_hull_meV_per_atom": 86, "band_gap_eV": 0.46, "magnetic_order": "none"}, "notes_on_the_results": {"notes": ["On 196 k-points, with the screening and the empty bands cut off at 100 eV, G₀W₀'s gap is an unconverged 0.29 eV between the final edge states. Extrapolating the mesh, from 64 and 196 points, changes that by 0.00 eV. The DFT code's own correction for the incomplete basis, taken from two further runs on that finer mesh, one without it and one with it and with the program's own choice of bands and screening cutoff, changes it by +0.09 eV. An edge lies between the mesh's points, where the correction is interpolated. The numerical error is about ±0.25 eV, mostly from the basis. The basis's share of that error isn't measured for this crystal, but is taken as 40% of the correction, and at least 0.25 eV.", "An edge lies at a k-point that only the coarser mesh has, so the gap with bare exchange isn't given.", "The compact d levels of Fe and V converge very slowly with the basis in GW, so where they form a band edge, the gap rests on the DFT code's correction for that basis, and may be off by a few tenths of an eV. Its accuracy isn't established for V, where the error may be larger.", "As is usual, this G₀W₀ takes only the self-energy's diagonal, and linearises the quasiparticle equation. The weights Z are from the runs without the basis correction.", "The DFT code gives the quasiparticle levels and their correction for the basis, and our own scripts extrapolate them in k-points and interpolate them onto a denser mesh of k-points."]}, "run_times": {"this_property": ["G₀W₀@r²SCAN quasiparticle energies with their ground state (7 atoms, 64 k-points, 247 bands, 100 eV screening cutoff): 26 s on 4 vCPUs (Intel Xeon).", "G₀W₀@r²SCAN quasiparticle energies with their ground state (7 atoms, 196 k-points, 247 bands, 100 eV screening cutoff): 65 s on 16 vCPUs (Intel Xeon).", "r²SCAN single point with band energies, 2 runs (7 atoms, 256 k-points): 9 s (bands at 2 k-points) and 15 s (bands at 34 k-points) on 4 vCPUs (Intel Xeon).", "G₀W₀@r²SCAN quasiparticle energies without the basis correction, with their ground state (7 atoms, 196 k-points, 247 bands, 100 eV screening cutoff): 28 s on 16 vCPUs (Intel Xeon).", "G₀W₀@r²SCAN quasiparticle energies with the basis correction, with their ground state (7 atoms, 196 k-points, 198 bands, 100 eV screening cutoff): 39 s on 16 vCPUs (Intel Xeon).", "r²SCAN+SOC single point with band energies (7 atoms, 196 k-points, with a search for the band edges over many further k-points): 11 s on 16 vCPUs (Intel Xeon).", "Together these used 41 vCPU-minutes."]}}